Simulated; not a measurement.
{"formula": "SrNiSi3", "space_group": "I4mm", "property": "electric field gradients and quadrupole couplings", "method": {"name": "r²SCAN", "program": "our DFT code", "known_error": "In our tests on 74 crystals, 83 quadrupole couplings of various elements lay typically 10% from the measured ones, and within 25% four times in five, though small ones can be far off."}, "notes": ["The gradients are for atoms at rest. Vzz is the tensor's principal value of largest size. A coupling is the size of eQVzz/h, for the isotope's tabulated quadrupole moment Q (Stone, IAEA, INDC(NDS)-0833, 2021). A site's number counts its element's sites in the structure's order.", "The gradient at Ni is less sure than the known error says. In our repeats of gradients over 0.3 × 10²¹ V/m² that passed our other checks, our DFT code's and VASP's sizes differed by over a quarter at 17 of 48 sites of Ni and 12 of 44 of Ir, against 4% of all others."], "caution": "Some of these results are doubtful; see the notes after them.", "structure": {"cell": {"a": 4.175, "c": 9.765}, "sites": [["Sr", "2a", 0, 0, 0], ["Ni", "2a", 0, 0, 0.3543], ["Si", "2a", 0, 0, 0.5969], ["Si", "4b", 0, 0.5, 0.2492]], "relaxed_in": "r²SCAN", "starting_structure": "a calculated one from the Materials Project"}, "values": {"sites": {"Sr": {"Vzz_1e21_V_per_m2": 2.48, "asymmetry": 0.0, "isotope": "87Sr", "quadrupole_coupling_size_MHz": 18.3, "highest_NQR_line_MHz": 3.05}, "Ni": {"Vzz_1e21_V_per_m2": -1.69, "asymmetry": 0.0, "Vzz_axis": "along c (towards a neighbouring Si)", "isotope": "61Ni", "quadrupole_coupling_size_MHz": 6.62, "highest_NQR_line_MHz": 3.31}, "Si1": {"Vzz_1e21_V_per_m2": -2.92, "asymmetry": 0.0}, "Si2": {"Vzz_1e21_V_per_m2": 4.92, "asymmetry": 0.28}}}, "ground_state": {"method": "r²SCAN", "program": "our DFT code", "energy_above_hull_meV_per_atom": 15, "magnetic_order": "none"}, "notes_on_the_results": {"notes": ["By Löwdin's projections, Ni's d orbitals hold 8.88 electrons, and dxy + dx²−y² − (dxz + dyz)/2 − dz² is −0.05, with z along the axis of Vzz. These counts move charge from anions to cations, so they compare only between sites with like neighbours, and to about 0.03 electron. A positive imbalance makes Vzz more positive, but uneven p orbitals, which aren't counted, often outweigh it.", "At Sr, Si1 and Si2, a coarser mesh of k-points may change the gradient by up to a quarter, or by 0.04 × 10²¹ V/m² where it is small."]}, "run_times": {"this_property": ["Our DFT code, r²SCAN single point with electric field gradients, 2 runs (5 atoms): 15 s (2,025 k-points) and 31 s (4,800 k-points) on 4 vCPUs (AMD EPYC).", "Our DFT code, r²SCAN single point (5 atoms, 1,125 k-points): 12 s on 4 vCPUs (AMD EPYC).", "Together these used 3.9 vCPU-minutes."]}}